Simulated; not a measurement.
{"formula": "ZrO2", "space_group": "P4_2/nmc", "property": "surface energy and band edges", "of": {"face": "(0 0 1)", "termination": "O, with Zr at 1.03 Å beneath it as cut"}, "method": {"name": "r²SCAN on a slab, with HSE06 for the band edges that are marked so", "program": "dft", "known_error": "In our tests on ten faces, ionisation energies were on average 0.4 eV off in HSE06 and 0.8 in r²SCAN, and up to 1.1 and 1.7 too low (MgO), and seven faces' affinities 0.3 and 0.4 eV off on average, and up to 0.9 and 1.2; the surface energy is untested."}, "notes": ["The band edges are the crystal's own, and leave out the face's states in the gap.", "The cut breaks 30.8 Zr–O (2.40 Å) bonds per nm², for the two new faces together.", "The slab is bare and stoichiometric. A learned potential (PET-OMat) chose its cut and starting positions, from which r²SCAN relaxed it, with its middle held. A reconstruction may have been missed.", "The remaining notes are on the crystal's structure and ground state.", "The gap in r²SCAN is typically 20 to 30% too narrow, by our tests."], "structure": {"origin_choice": 2, "cell": {"a": 3.601, "c": 5.228}, "sites": [["Zr", "2a", 0.75, 0.25, 0.75], ["O", "4d", 0.25, 0.25, 0.0532]], "relaxed_in": "r²SCAN", "starting_structure": "a calculated one from the Materials Project", "slab": {"atoms": 24, "thickness_A": 20.9, "surface_cell": {"a": 3.6, "b": 3.6, "gamma": 90.0}}}, "values": {"surface_energy_J_per_m2": 1.4, "ionisation_energy_eV": 8.15, "electron_affinity_eV": 3.55, "ionisation_energy_hse06_eV": 8.92, "electron_affinity_hse06_eV": 3.21, "gap_at_face_eV": 4.02, "filled_surface_states_above_valence_top_eV": 0.58, "tensile_surface_stress_averaged_over_directions_N_per_m": 2.0, "outer_atoms_move_out_from_slab_middle_A": {"O": -0.04}}, "measured": ["Measured on ZrO2 (phase not stated): electron affinity 2.5 eV.", "Measured on ZrO2 (phase not stated): electron affinity 2.4 eV.", "Measured on ZrO2 (phase not stated): electron affinity 2.07 eV.", "Measured on ZrO2 (tetragonal, P42/nmc): mean surface energy 0.9 J/m² (powder, nanostructure, surface enthalpy, nanocrystalline, area from XRD crystallite size, oxide melt solution calorimetry).", "Measured on ZrO2 (tetragonal, P42/nmc): mean surface energy 0.9 J/m² (nanostructure, surface enthalpy, nanocrystalline samples, area from XRD crystallite size, oxide melt solution calorimetry)."], "ground_state": {"method": "r²SCAN", "program": "dft", "energy_above_hull_meV_per_atom": 27, "magnetic_order": "none"}, "notes_on_the_results": {"notes": ["The remaining notes are on the crystal's structure and ground state.", "The crystal lies 27 meV per atom above another structure of this formula, a measured one (COD 2300296) in space group P2_1/c."]}, "run_times": {"this_property": ["The learned potential PET-OMat, first guess at the structure, which DFT may not use (6 atoms): 9 s on 4 vCPUs (Intel Xeon).", "The learned potential PET-OMat, screening and relaxations of candidate slabs, 3 runs (at most 128 atoms): from 31 s (1 face) to 3.5 min (12 faces) on 16 vCPUs (Intel Xeon), summing to 4.7 min.", "r²SCAN relaxation in a fixed cell, 7 runs (cell with vacuum): from 17 s (24 atoms, 20 k-points, 6 steps) to 8.4 min (72 atoms, 10 k-points, 7 steps) on 16 vCPUs, summing to 21 min.", "r²SCAN relaxation in a fixed cell (18 atoms, 25 k-points, cell with vacuum, 4 steps): 50 s on 4 vCPUs (Intel Xeon).", "r²SCAN single point, 4 runs (cell with vacuum): from 25 s (60 atoms, 12 k-points) to 2.0 min (72 atoms, 12 k-points) on 16 vCPUs, summing to 4.5 min.", "r²SCAN single point, 12 runs: from 2 s (6 atoms, 180 k-points) to 2.2 min (48 atoms, 12 k-points, cell with vacuum) on 4 vCPUs (Intel Xeon), summing to 5.8 min.", "r²SCAN single point with band energies, 4 runs (cell with vacuum): from 12 s (24 atoms, 36 k-points, bands at 39 k-points) to 3.5 min (84 atoms, 12 k-points, bands at 21 k-points) on 16 vCPUs (AMD EPYC), summing to 7.0 min.", "r²SCAN single point with band energies, 2 runs (6 atoms, bands at 1 k-point): 3 s (72 k-points) and 3 s (108 k-points) on 4 vCPUs (Intel Xeon).", "HSE06 single point with band energies (6 atoms, 72 k-points, bands at 3 k-points): 23 s on 16 vCPUs (Intel Xeon).", "HSE06 single point, 4 runs (cell with vacuum): from 61 s (18 atoms, 16 k-points) to 15 min (48 atoms, 8 k-points) on 16 vCPUs, summing to 24 min.", "Together these used 17 vCPU-hours.", "These runs were for 4 cuts of its faces together."]}}